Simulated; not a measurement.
{"formula": "SrHCl", "space_group": "P4/nmm", "property": "relaxed structure and formation energy", "method": {"name": "r²SCAN", "program": "dft", "known_error": "On oxides and halides in our tests, it missed measured formation enthalpies by 0.07 eV per atom and volumes by 1% on average. Its competing phases and elements may have used one too. Put on one zero, their energies agreed within 0.13 meV per atom in nine of ten, but about one magnetic run in fifty ended in another state."}, "notes": ["A learned potential took the relaxation's first steps, and DFT finished it. No distortion of lower symmetry was looked for, except any that an order of spins or orbitals brings, so the crystal may be unstable against one.", "The hull is built from a list of measured and predicted phases of these elements, in the same method. Most of those were relaxed by a learned potential and then loosely by DFT, which in a few left the potential's cell as it was.", "The formation energy leaves out zero-point energy, which matters with so much hydrogen.", "The formation energy is relative to fcc Sr (ferromagnetic in r²SCAN, unlike the real metal; the moments lower that metal by about 8 meV per Sr atom), H₂ molecules and Cl₂ molecules.", "Our list of phases has no other structure of this formula, so none was compared.", "The gap in r²SCAN is typically 20 to 30% too narrow, by our tests."], "values": {"formation_energy_eV_per_atom": -1.822, "energy_above_hull_meV_per_atom": 0, "cohesive_energy_eV_per_atom": 3.63, "band_gap_eV": 4.42, "gap_is_direct": true, "least_direct_gap_eV": 4.42, "density_g_per_cm3": 3.51, "volume_Å3_per_atom": 19.58, "magnetic_order": "none", "dimensions_of_bonding": 3, "is_polar": false, "nearest_neighbours_Å": {"Sr–H": 2.49, "Sr–Cl": 3.08}, "neighbours": {"Sr": "4 H at 2.49 Å and 5 Cl (4 at 3.08 and 1 at 3.12 Å) [1 more Cl at 3.86 Å]", "H": "4 Sr at 2.49 Å", "Cl": "5 Sr (4 at 3.08 and 1 at 3.12 Å)"}, "lowest_mixture_of_other_formulas": [{"formula": "Sr7H12Cl2", "space_group": "P-6", "share_of_atoms": 0.583, "formation_energy_eV_per_atom": -1.0, "structure_is_from": "the Materials Project"}, {"formula": "SrCl2", "space_group": "Fm-3m", "share_of_atoms": 0.417, "formation_energy_eV_per_atom": -2.853, "structure_is_from": "the Materials Project"}], "energy_above_that_mixture_meV_per_atom": -49}, "measured": ["Measured at an unlisted temperature: a = 4.105 Å and c = 6.961 Å (Beck and Limmer, Zeitschrift für anorganische und allgemeine Chemie 502, 185, 1983; COD 1534951). The relaxed volume is 0.2% larger. In the measured cell, the relaxed fractional coordinates put every atom within 0.02 Å of its measured place.", "Measured: density 3.52 g/cm³ (PbFCl type).", "Measured: density 3.48 g/cm³ (PbClF type, 298 K).", "Measured: volume 19.50 Å³/atom (diffraction).", "Measured: volume 19.55 Å³/atom (diffraction)."], "structure": {"origin_choice": 2, "cell": {"a": 4.103, "c": 6.979}, "sites": [["Sr", "2c", 0.25, 0.25, 0.202], ["H", "2a", 0.75, 0.25, 0], ["Cl", "2c", 0.25, 0.25, 0.6489]], "relaxed_in": "r²SCAN", "before_relaxation": {"source": "a measured one from the Crystallography Open Database", "space_group": "P4/nmm", "origin_choice": 2, "cell": {"a": 4.105, "c": 6.961}, "sites": [["Sr", "2c", 0.25, 0.25, 0.204], ["H", "2a", 0.75, 0.25, 0], ["Cl", "2c", 0.25, 0.25, 0.6478]]}}, "notes_on_the_results": {"notes": ["Through its 4 H and 5 Cl, Sr shares faces with 4 Sr, edges with 8 Sr, and corners with 4 Sr.", "The relaxed crystal is itself among the listed phases, one from the Materials Project, and the Materials Project or the COD lists a sample in its space group.", "No moments survive from a start with parallel spins.", "The band gap is direct, at Z. The valence bands are as high at a point near k = (0.06, 0.06, 0.5), to within 0.01 eV. Here k is in the reciprocal axes of the conventional cell."]}, "run_times": {"relaxation_and_ground_state": ["r²SCAN single point, 2 runs (6 atoms): 5 s (72 k-points, spin-polarised) and 6 s (384 k-points) on 4 vCPUs (AMD EPYC).", "r²SCAN relaxation (6 atoms, 72 k-points, 5 steps): 7 s on 4 vCPUs (AMD EPYC).", "r²SCAN single point with band energies, 2 runs (6 atoms, 72 k-points): 5 s (bands at 68 k-points) and 5 s (bands at 10 k-points) on 4 vCPUs (AMD EPYC).", "Together these used 1.9 vCPU-minutes."]}}